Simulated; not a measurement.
{"formula": "LaRh2", "space_group": "Fd-3m", "property": "relaxed structure and ground state", "method": {"name": "LDA", "program": "dft", "in_general": "The crystal is relaxed with density functional theory in a plane-wave PAW code, using LDA, the local density approximation, with spin. DFT starts from a learned potential's guess (PET-MAD or PET-OMat) where that lies near the starting structure, and from the starting structure too where the guess goes far. A few collinear magnetic orders are tried wherever a moment survives, and the relaxation keeps the starting symmetry unless such an order lowers it. All this is at 0 K, for perfectly ordered crystals, without zero-point energy, spin–orbit coupling, a Hubbard U or long-range dispersion forces.", "caveats": ["Its PAW files were made for PBE, and in tests two programs' LDA formation energies typically differed by 0.01 eV per atom, and by 0.02 in oxides."]}, "structure": {"origin_choice": 2, "cell": {"a": 7.517}, "sites": [["La", "8a", 0.125, 0.125, 0.125], ["Rh", "16d", 0.5, 0.5, 0.5]], "relaxed_in": "LDA", "starting_structure": "a measured one from the Crystallography Open Database", "before_relaxation": {"space_group": "Fd-3m", "origin_choice": 2, "cell": {"a": 7.628}, "sites": [["La", "8a", 0.125, 0.125, 0.125], ["Rh", "16d", 0.5, 0.5, 0.5]]}}, "values": {"volume_Å3_per_atom": 17.7, "density_g_per_cm3": 10.78, "formation_energy_eV_per_atom": -0.68, "band_gap_eV": 0.0, "magnetic_order": "none"}, "measured": ["Measured at an unlisted temperature: a = 7.628 Å (Transactions of the Metallurgical Society of AIME 245, 1561, 1969; COD 1539384). The relaxed volume is 4.3% smaller."], "notes_on_the_results": {"notes": ["Relaxed LaRh₂: space group Fd-3m, 6 atoms in the primitive cell, 17.70 Å³ per atom, 10.78 g/cm³", "Neighbours: La has 12 Rh at 3.12 Å and 4 La at 3.26 Å. Rh has 6 Rh at 2.66 Å and 6 La at 3.12 Å [icosahedron].", "Formation energy: −0.680 eV per atom, from double hcp La (space group P6_3/mmc) and fcc Rh (space group Fm-3m).", "Magnetism: no moments. No lower state came from starting with parallel spins.", "Band gap (LDA): none, so it is a metal. The density of states at the Fermi level, averaged over about 0.1 eV, is 0.43 per eV per atom."]}, "run_times": {"this_calculation": ["The learned potential PET-MAD, first guess at the structure, which DFT may not use (6 atoms): 12 s on 4 vCPUs (AMD EPYC).", "LDA single point, 5 runs (6 atoms): from 4 s (7×7×7 k-mesh, light settings) to 7 s (5×5×5 k-mesh, spin-polarised) on 4 vCPUs (AMD EPYC), summing to 25 s.", "LDA relaxation (6 atoms, 7×7×7 k-mesh, 5 steps): 6 s on 4 vCPUs (AMD EPYC).", "LDA single point with band energies (6 atoms, 432 k-points, bands at 83 k-points): 6 s on 4 vCPUs (AMD EPYC).", "Together these used 3.3 vCPU-minutes."]}}